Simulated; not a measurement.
{"formula": "Li2CeP2", "space_group": "P-3m1", "property": "infrared spectrum", "method": {"name": "r²SCAN, from the harmonic vibrations at Γ and the Born charges", "program": "dft", "known_error": "In our tests of r²SCAN on 200 measured infrared and Raman lines of 41 crystals, half of the frequencies were within 1.6% and nine in ten within 7%, soft ones worst, but no intensity was compared with a measurement."}, "notes": ["By symmetry, the optical modes are 2A1g + 2Eg, seen in Raman spectra alone; and 2A2u + 2Eu, seen in infrared spectra alone.", "Only a few kinds of bond are examined in naming a mode's motion, so it may also stretch others.", "The lines are at their harmonic, transverse frequencies. Stability away from Γ wasn't calculated. Intensities are areas, averaged over directions and for a mole of the formula as it's written. A relative one has the largest as 100, and is null where symmetry forbids the line. Brackets give the direction of the field that is absorbed. Only the main shares of the kinetic energy are given.", "The remaining notes are on the crystal's structure and ground state.", "r²SCAN leaves the 4f electron of trivalent Ce at the Fermi level, which can make an insulator a metal. A partly filled 4f shell has several states in r²SCAN, and a calculation can end in one that is up to 0.1 eV per atom above the lowest."], "caution": "The crystal's structure or ground state is in some doubt; see the notes after the results.", "structure": {"cell": {"a": 4.152, "c": 6.656}, "sites": [["Li", "2d", "1/3", "2/3", 0.3787], ["Ce", "1a", 0, 0, 0], ["P", "2d", "1/3", "2/3", 0.7687]], "relaxed_in": "r²SCAN", "starting_structure": "a calculated one from the Materials Project"}, "values": {"infrared_active_lines": 4, "strongest_line_cm-1": 316, "its_intensity_km_per_mol": 1419, "total_intensity_km_per_mol": 3527, "highest_polar_longitudinal_frequency_cm-1": 410, "lines": [{"frequency_cm-1": 179, "symmetry": "Eu (⊥ c)", "relative_intensity": 79, "raman_active": false, "kinetic_energy": "P 47%, Ce 35%, Li 18%"}, {"frequency_cm-1": 191, "symmetry": "Eg", "relative_intensity": null, "raman_active": true, "kinetic_energy": "P 89%"}, {"frequency_cm-1": 241, "symmetry": "A2u (∥ c)", "relative_intensity": 16, "raman_active": false, "kinetic_energy": "P 65%, Ce 33%"}, {"frequency_cm-1": 271, "symmetry": "A1g", "relative_intensity": null, "raman_active": true, "kinetic_energy": "P 100%"}, {"frequency_cm-1": 316, "symmetry": "Eu (⊥ c)", "relative_intensity": 100, "raman_active": false, "kinetic_energy": "Li 76%, P 24%", "motion": "stretches Li–P"}, {"frequency_cm-1": 344, "symmetry": "A2u (∥ c)", "relative_intensity": 53, "raman_active": false, "kinetic_energy": "Li 92%", "motion": "stretches Li–P"}, {"frequency_cm-1": 349, "symmetry": "Eg", "relative_intensity": null, "raman_active": true, "kinetic_energy": "Li 89%", "motion": "stretches Li–P"}, {"frequency_cm-1": 364, "symmetry": "A1g", "relative_intensity": null, "raman_active": true, "kinetic_energy": "Li 100%", "motion": "stretches Li–P"}]}, "ground_state": {"method": "r²SCAN", "program": "dft", "energy_above_hull_meV_per_atom": 10, "magnetic_order": "none"}, "notes_on_the_results": {"notes": ["The Born charges, as means over directions and each element's atoms, are 1.01 for Li, 4.52 for Ce and −3.27 for P. A line's dipole needn't follow from the mean Born charges, since their principal values run from 0.79 to 1.46 for Li, from 1.88 to 5.83 for Ce and from −3.70 to −2.40 for P.", "The remaining notes are on the crystal's structure and ground state.", "At its size, the gap in r²SCAN is typically 20 to 40% too narrow, by our tests, and can be under half the real one.", "Its Ce comes out tetravalent, with no moment, which is doubtful in a compound without N, O, F or Cl: in our tests Ce was trivalent in all 30 such compounds that had a gap and a measured structure, though most of their formulas ask for that. So the real crystal, if it exists, may have moments on Ce, and then a narrower gap or none, whatever the method's usual error."]}, "run_times": {"this_property": ["r²SCAN DFPT Γ-point phonons, permittivity and Born charges with their ground state (5 atoms, 288 k-points, 288-point k-mesh for the field's response in a reduced basis, 1,920-point k-mesh for the sum of the electric susceptibility): 76 s on 16 vCPUs (AMD EPYC)."]}}